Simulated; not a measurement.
{"formula": "Cr2NiIr2", "space_group": "C2/m", "property": "plasma frequency and Fermi velocity", "method": {"name": "r²SCAN", "program": "The DFT code and BoltzTraP2 26.3.1", "known_error": "In our tests on 28 metals, its plasma frequencies missed the measured ones by 13% in the median and were mostly too high, most of all in the magnets Fe and FeSn, at 1.7 and 2.6 times the measured."}, "notes": ["BoltzTraP2 interpolated the bands from 2295 irreducible k-points. The sums over the Fermi surface are at 300 K, without spin–orbit coupling. The plasma frequency is Drude's, unscreened. All electrons are taken to have one mean free path λ, which isn't calculated. Correlations that make electrons heavier are left out.", "These are the figures of the magnetic order that is given, and can change much with that order.", "The remaining notes are on the crystal's structure and ground state.", "r²SCAN puts the magnetic metals Cr, Fe and Co too low in energy beside many of their compounds, so one that has been made can seem unstable, most of all where that element is among its competing phases.", "r²SCAN can give a metal moments that are too large, or that the real one lacks, and can choose the wrong order."], "structure": {"cell": {"a": 8.244, "b": 3.72, "c": 5.898, "beta": 134.22}, "sites": [["Cr", "4i", 0.4074, 0, 0.6139], ["Ni", "2a", 0, 0, 0], ["Ir", "4i", 0.2039, 0, 0.7974]], "relaxed_in": "r²SCAN", "starting_structure": "a calculated one from the Alexandria database"}, "values": {"plasma_frequency_eV": 3.0, "rms_fermi_velocity_1e5_m_per_s": 2.48, "resistivity_times_mean_free_path_1e-16_ohm_m2": 14.9, "lowest_plasma_frequency_eV": 2.61, "highest_plasma_frequency_eV": 3.34, "resistivity_times_mean_free_path_along_best_axis_1e-16_ohm_m2": 12.0, "resistivity_times_mean_free_path_along_worst_axis_1e-16_ohm_m2": 20.1}, "ground_state": {"method": "r²SCAN", "program": "dft", "energy_above_hull_meV_per_atom": 107, "magnetic_order": "antiferromagnetic"}, "notes_on_the_results": {"notes": ["The plasma frequency is 3.34 eV along b, 3.00 at 22° from a and 2.61 at 22° from the normal to the ab plane, with a root mean square of 3.00. On their own k-mesh, these sums have 0.72 states per eV and atom at the Fermi level.", "The resistivity times λ is 12.0 × 10⁻¹⁶ Ω m² along b, 14.5 at 20° from the normal to the bc plane and 20.1 at 20° from c, with a harmonic mean of 14.9."]}, "run_times": {"this_property": ["r²SCAN single point with band energies, 7 runs (5 atoms, 1,568 k-points, spin-polarised): from 27 s (bands at 320 k-points) to 38 s (bands at 765 k-points) on 16 vCPUs (AMD EPYC), summing to 3.7 min.", "BoltzTraP2, band interpolation and Boltzmann transport, 3 runs (5 atoms, 10 bands): from 9 s (328 irreducible k-points) to 36 s (2,295 irreducible k-points) on 4 vCPUs (AMD EPYC), summing to 55 s.", "Together these used 63 vCPU-minutes."]}}